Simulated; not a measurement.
{"formula": "Cs2NaAmF6", "space_group": "Fm-3m", "property": "effective masses", "method": {"name": "r²SCAN without spin–orbit coupling or phonons, as the bare bands' conductivity masses, averaged over each edge's carriers at 300 K", "program": "The DFT code and BoltzTraP2 26.3.1"}, "notes": ["The distance to the next band is the least at one k-point, among the states within 0.1 eV of the edge.", "The masses are averaged over magnetic domains.", "A density-of-states mass is that of one band with both spins which would hold as many carriers.", "The moments are held in their order, which a real crystal may have lost at 300 K. Another order, even of nearly the same energy, can halve or double a heavy mass.", "Values are capped at 50 mₑ. A heavier mass is only rough, and the interpolation's noise can make it far too light.", "In reality an actinide's 5f bands are much changed by spin–orbit coupling and by correlation, which are left out, so the figures for any edge that is made of them are only a rough guide.", "The remaining notes are on the crystal's structure and ground state.", "Nearly all the compounds of Am from which the hull is built are copies of like elements' compounds, so a missing competing phase is likelier than usual.", "A partly filled 5f shell has several states in r²SCAN, and a calculation can end in one that is up to 0.1 eV per atom above the lowest, with another gap and another ranking of the magnetic orders. In our tests against measurement, r²SCAN bound trivalent americium too weakly, by about 0.8 eV for each Am atom, and tetravalent by 0.4. So it can make americium divalent where it really isn't.", "The ground state's moments on americium are the spins alone, without the orbital moments that spin–orbit coupling brings. In trivalent americium, the usual kind, the orbital moment cancels the spin, so americium may really have no moment.", "r²SCAN puts the filled 5f levels of americium too high and the empty ones too low, so the real gap may be much wider than r²SCAN's, as it was by 1.5 to 2 eV in our tests of three dioxides.", "With spin–orbit coupling a gap in r²SCAN is usually too narrow, so it needn't be nearer the real one than the gap without.", "r²SCAN can choose the wrong magnetic order, or give one to a crystal that really has none."], "caution": "Some of these results are doubtful; see the notes after them.", "values": {"electron_mass_mₑ": "over 50", "electron_density_of_states_mass_mₑ": 11, "effective_density_of_conduction_states_at_300_K_per_cm3": 9.2e+20, "conduction_bottom_at": "L", "distance_to_the_next_conduction_band_of_its_spin_eV": 2.56, "distance_to_the_conduction_bottom_of_the_other_spin_eV": 2.58, "hole_mass_mₑ": "over 50", "hole_density_of_states_mass_mₑ": 34, "effective_density_of_valence_states_at_300_K_per_cm3": 5e+21, "valence_top_at": "Γ", "distance_to_the_next_valence_band_of_its_spin_eV": 0.0, "distance_to_the_valence_top_of_the_other_spin_eV": "over 3"}, "structure": {"cell": {"a": 9.174}, "sites": [["Cs", "8c", 0.25, 0.25, 0.25], ["Na", "4a", 0, 0, 0], ["Am", "4b", 0.5, 0.5, 0.5], ["F", "24e", 0.2519, 0, 0]], "relaxed_in": "r²SCAN", "starting_structure": "a guess, made by putting other elements into another crystal's structure, with its cell estimated from like compounds, by learned potentials and a fit to DFT's volumes"}, "ground_state": {"method": "r²SCAN", "program": "dft", "energy_above_hull_meV_per_atom": 13, "magnetic_order": "ferromagnetic", "kind_of_order_is_decided_in_this_method": false}, "notes_on_the_results": {"notes": ["Electrons, whose edge lies at L: 52 mₑ in all directions. Their density-of-states mass, that of one band with both spins which would hold as many carriers as all their valleys do, is 11.1 mₑ. At the edge's own wavevector, the next band of its spin lies 4.03 eV higher. Among the states within 0.1 eV of the edge, that vertical distance falls to about 2.56 eV. The other spin's edge lies about 2.58 eV higher.", "Holes, whose edge lies at Γ: 140 mₑ in all directions. Their density-of-states mass, that of one band with both spins which would hold as many carriers as all their valleys do, is 34.3 mₑ. Two bands of one spin meet at the edge, to within 5 meV. The other spin's edge lies about 4.03 eV lower.", "The gap of these bands, 0.84 eV, is well under HSE06's, 3.64, so their edges may be other states than the real ones, or have other shapes.", "The remaining notes are on the crystal's structure and ground state.", "The magnetic order is undecided, since the lowest states are too close to rank with confidence.", "A distortion to a lower symmetry strains the crystal by up to 1.1% and shifts atoms by up to 0.04 Å, which is averaged out in the structure that is given."], "on_the_method": {"known_error": "We have no test on magnets or on bands as narrow as its electrons' and holes', whose masses depend strongly on the functional, and whose real carriers often hop as small polarons."}}, "run_times": {"this_property": ["r²SCAN single point with band energies, 4 runs (10 atoms, 6×6×6 k-mesh, spin-polarised): from 13 s (bands at 40 k-points) to 45 s (bands at 320 k-points) on 16 vCPUs (Intel Xeon), summing to 96 s.", "BoltzTraP2, band interpolation and Boltzmann transport (10 atoms, 4 bands, 44 irreducible k-points): 5 s on 4 vCPUs (Intel Xeon).", "Together these used 26 vCPU-minutes."]}}